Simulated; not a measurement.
{"material": "Fm-3m Al(100) on P-62m TaN(11-20)", "family": "joints between two conductors", "design": {"substrate": "TaN", "film": "Al", "fit": 1}, "method": "One abrupt interface between two stoichiometric slabs in vacuum, at 0 K, with the film strained to the substrate. Indices are on the axes of each space group's standard setting. Each crystal was relaxed beforehand in r²SCAN+rVV10 in VASP. The learned potential PET-MAD ranked its faces and endings, and with D3 chose the arrangement, and but for magnetic metals and some other magnets set the film's thinning and inner displacements and each slab's far face, which DFT holds as they are. r²SCAN+rVV10 in our DFT code (PAW, 480 eV, dipole correction) relaxed up to 6 Å on each side of the interface, and the same atoms of each slab alone, for up to three pairs of endings. The values are those of the pair with the highest work of separation less the cost of its two cuts, which is the potential's less what the bare slabs gain in DFT. That pair's bare substrate is then looked up in a table, made once beforehand, of the slabs that this library's calculations relaxed for the same cut of that face. The lowest in the same cell and on the same k-mesh is taken, unless one on another mesh, or in a smaller cell that tiles this one, is clearly lower. Any with more paired anions is passed over. The table's slab is run as it stands, in this cell and on this k-mesh, and here it's 0.43 J/m² lower than the search's own. So the work of separation, the substrate's bare levels and the contact potential are that slab's. The bare film is the search's own, and may not be its lowest.", "check_against_measurements": {"summary": "The works were compared with published values for 30 pairs. The 6 pairs of solid elements, whose values rest on estimated surface energies, were 0.27 J/m² off (root mean square), but the 24 of a metal on a carbide, nitride or boride, mostly measured as liquid drops and then raised by 28% (the median by which the solid metals' calculated surface energies exceed their liquids' measured surface tensions), were 1.3 J/m² too high on average, and their differences hardly beat predicting none (1.15 against 1.26 J/m²). The work functions of 41 faces, nearly all of elements, were 0.31 eV off, and 0.11 eV too low on average. Works between other compounds, and the distance, are unchecked. About a fifth of the library was added after this comparison: most of its magnets, ordered alloys and semimetals, every crystal of over 24 atoms, and those with Pr, Nd or a noble gas.", "properties": {"work of separation": {"bar": "missed, with an error in a change of 1.18 J/m², against a bar of 0.45 and 1.44 for predicting no change", "least_change_taken_as_resolved": "1.45 J/m²"}, "contact potential": {"bar": "missed, with an error in a change of 0.41 eV, against a bar of 0.30 and 0.82 for predicting no change", "least_change_taken_as_resolved": "0.45 eV"}}}, "warnings": ["Nothing tests how far the two crystals would react in time, or whether this interface could be grown. Other faces, endings or oxygen contents can give very different values."], "caution": "Some of these results are doubtful; see the notes after them.", "substrate": {"formula": "TaN", "space_group": "P-62m", "lattice_lengths_A": [5.193, 5.193, 2.905], "face": "(11-20)", "cells_in_the_ending": 1, "outer_planes_before_relaxing": "N₂, N at 0.5 Å, Ta₃ at 1.0 Å, N₂ at 2.6 Å", "on_the_relaxed_bare_face": "each element's outermost atom lies at a depth of 0.0 Å for N and 0.6 Å for Ta", "bare_work_function_eV": 5.08}, "film": {"formula": "Al", "space_group": "Fm-3m", "lattice_lengths_A": [3.978, 3.978, 3.978], "face": "(100)", "cells_in_the_ending": 1, "outer_planes_before_relaxing": "Al, Al at 2.0 Å", "note": "The lattice lengths are the unstrained crystal's, and the bare levels the strained film's.", "bare_work_function_eV": 4.35}, "fit": "10 cells of Al(100) on 3 of TaN(11-20), with [021] along [0001], in 78.4 Å² and 150 atoms; the film is strained by +1.1% and −2.0% in the plane and +0.7% along its normal", "values": {"work_of_separation_J_per_m2": null, "shortest_distance_across_A": 1.91, "contact_potential_eV": -0.73}, "standard_errors": {}, "definitions": {"work_of_separation_J_per_m2": "The energy to part the interface into two relaxed slabs, with the film still strained.", "shortest_distance_across_A": "The shortest distance between an atom of the substrate and one of the film.", "contact_potential_eV": "The film's work function less the substrate's, on the bare faces that join."}, "search": ["TaN ends, before relaxing and in one cell of its face, in N₂, N at 0.5 Å, Ta₃ at 1.0 Å, N₂ at 2.6 Å"], "other_endings": [], "bonding": "shortest distance across 1.91 Å (Al–N, the film's atom first); contacts within 1.17 times their covalent radii and 0.7 Å of both atoms' shortest: Al–N 16.6 per nm² at 1.91–2.05 Å, Al–Ta 2.6 per nm² at 3.03 Å", "structure": {"cell_A": [[8.715, 0.0, 0.0], [0.0, 8.994, 0.0], [0.0, 0.0, 38.4]], "symbols": "Ta Ta Ta N N N Ta Ta Ta N N N Ta Ta Ta N N N Ta Ta Ta N N N Ta Ta Ta N N N Ta Ta Ta N N N Ta Ta Ta N N N Ta Ta Ta N N N Ta Ta Ta N N N Ta Ta Ta N N N Ta Ta Ta N N N Ta Ta Ta N N N Ta Ta Ta N N N Ta Ta Ta N N N Ta Ta Ta N N N Al Al Al Al Al Al Al Al Al Al Al Al Al Al Al Al Al Al Al Al Al Al Al Al Al Al Al Al Al Al Al Al Al Al Al Al Al Al Al Al Al Al Al Al Al Al Al Al Al Al Al Al Al Al Al Al Al Al Al Al", "substrate_atoms": 90, "positions_from_the_learned_potential_A": [[0.0, 0.01, 7.65], [1.45, 6.02, 8.0], [1.45, 3.0, 8.01], [0.0, 4.51, 7.91], [8.71, 7.41, 8.84], [0.0, 1.61, 8.85], [8.71, 4.5, 10.28], [1.46, 1.49, 10.45], [1.45, 7.51, 10.45], [0.0, 0.0, 11.01], [0.0, 2.79, 11.39], [0.0, 6.21, 11.39], [0.0, 0.0, 13.01], [1.45, 6.0, 13.01], [1.45, 3.0, 13.01], [0.0, 4.5, 13.56], [0.0, 7.23, 14.03], [0.0, 1.77, 14.03], [0.0, 4.49, 15.58], [1.46, 1.48, 15.62], [1.45, 7.5, 15.61], [8.71, 8.99, 16.22], [0.01, 2.73, 16.58], [8.7, 6.25, 16.57], [8.71, 8.98, 18.25], [1.43, 5.97, 18.1], [1.45, 3.02, 18.13], [8.71, 4.49, 18.8], [0.01, 7.14, 19.22], [8.71, 1.84, 19.22], [2.91, 0.01, 7.65], [4.36, 6.02, 8.0], [4.36, 3.0, 8.01], [2.91, 4.51, 7.91], [2.9, 7.41, 8.84], [2.91, 1.61, 8.85], [2.9, 4.5, 10.28], [4.36, 1.49, 10.45], [4.36, 7.51, 10.45], [2.91, 0.0, 11.01], [2.91, 2.79, 11.39], [2.91, 6.21, 11.39], [2.9, 0.0, 13.01], [4.36, 6.0, 13.01], [4.36, 3.0, 13.01], [2.9, 4.5, 13.56], [2.9, 7.23, 14.03], [2.9, 1.77, 14.03], [2.91, 4.49, 15.59], [4.36, 1.49, 15.63], [4.36, 7.5, 15.63], [2.91, 8.99, 16.26], [2.91, 2.74, 16.61], [2.91, 6.24, 16.59], [2.91, 8.97, 18.33], [4.35, 6.0, 18.19], [4.36, 2.98, 18.19], [2.88, 4.51, 18.82], [2.84, 7.08, 19.22], [2.85, 1.86, 19.28], [5.81, 0.01, 7.65], [7.26, 6.02, 8.0], [7.26, 3.0, 8.01], [5.81, 4.51, 7.91], [5.81, 7.41, 8.84], [5.81, 1.61, 8.85], [5.81, 4.5, 10.28], [7.26, 1.49, 10.45], [7.26, 7.51, 10.45], [5.81, 0.0, 11.01], [5.81, 2.79, 11.39], [5.81, 6.21, 11.39], [5.81, 0.0, 13.01], [7.26, 6.0, 13.01], [7.26, 3.0, 13.01], [5.81, 4.5, 13.56], [5.81, 7.23, 14.03], [5.81, 1.77, 14.03], [5.81, 4.49, 15.59], [7.26, 1.49, 15.61], [7.26, 7.5, 15.62], [5.81, 8.99, 16.26], [5.8, 2.74, 16.59], [5.8, 6.24, 16.61], [5.8, 0.0, 18.33], [7.27, 5.96, 18.13], [7.28, 3.01, 18.1], [5.83, 4.47, 18.83], [5.86, 7.11, 19.27], [5.87, 1.89, 19.22], [2.62, 0.88, 30.75], [3.49, 2.68, 28.71], [2.62, 0.88, 26.69], [3.5, 2.68, 24.68], [2.6, 0.86, 22.79], [3.52, 2.63, 20.94], [3.49, 7.18, 30.75], [4.36, 8.98, 28.71], [3.49, 7.18, 26.69], [4.36, 8.98, 24.72], [3.43, 7.18, 22.73], [4.36, 8.97, 20.92], [4.36, 4.48, 30.75], [5.23, 6.28, 28.71], [4.36, 4.48, 26.69], [5.22, 6.28, 24.68], [4.36, 4.48, 22.75], [5.2, 6.32, 20.93], [0.0, 8.98, 30.75], [0.87, 1.78, 28.71], [0.01, 8.98, 26.69], [0.87, 1.8, 24.67], [0.0, 8.98, 22.59], [1.35, 1.3, 20.45], [0.88, 6.28, 30.75], [1.75, 8.08, 28.71], [0.88, 6.28, 26.69], [1.71, 8.07, 24.69], [0.88, 6.27, 22.65], [1.47, 7.68, 20.46], [1.75, 3.58, 30.75], [2.62, 5.38, 28.71], [1.75, 3.58, 26.69], [2.59, 5.37, 24.67], [1.71, 3.57, 22.61], [2.8, 5.3, 20.61], [6.1, 8.08, 30.75], [6.98, 0.88, 28.71], [6.11, 8.08, 26.69], [7.02, 0.89, 24.69], [6.13, 8.1, 22.79], [7.24, 1.29, 20.45], [6.98, 5.38, 30.75], [7.85, 7.18, 28.71], [6.98, 5.38, 26.69], [7.85, 7.16, 24.67], [7.01, 5.4, 22.61], [7.36, 7.68, 20.45], [7.85, 2.68, 30.75], [0.0, 4.48, 28.71], [7.85, 2.68, 26.69], [0.0, 4.48, 24.68], [7.84, 2.7, 22.64], [8.71, 4.49, 20.71], [5.23, 1.78, 30.75], [6.1, 3.58, 28.71], [5.24, 1.78, 26.69], [6.13, 3.6, 24.67], [5.29, 1.77, 22.73], [5.91, 3.66, 20.6]], "relaxed_positions_A": [[0.0, 0.01, 7.65], [1.45, 6.02, 8.0], [1.45, 3.0, 8.01], [0.0, 4.51, 7.91], [8.71, 7.41, 8.84], [0.0, 1.61, 8.85], [8.71, 4.5, 10.28], [1.46, 1.49, 10.45], [1.45, 7.51, 10.45], [0.0, 0.0, 11.01], [0.0, 2.79, 11.39], [0.0, 6.21, 11.39], [0.0, 0.0, 13.01], [1.45, 6.0, 13.01], [1.45, 3.0, 13.01], [0.0, 4.5, 13.56], [0.0, 7.23, 14.03], [0.0, 1.77, 14.03], [0.0, 4.5, 15.59], [1.46, 1.5, 15.6], [1.45, 7.5, 15.6], [8.72, 8.99, 16.17], [0.01, 2.73, 16.59], [8.71, 6.27, 16.59], [8.72, 8.99, 18.2], [1.44, 6.0, 18.13], [1.45, 3.01, 18.15], [8.72, 4.5, 18.8], [0.02, 7.18, 19.22], [8.7, 1.81, 19.22], [2.91, 0.01, 7.65], [4.36, 6.02, 8.0], [4.36, 3.0, 8.01], [2.91, 4.51, 7.91], [2.9, 7.41, 8.84], [2.91, 1.61, 8.85], [2.9, 4.5, 10.28], [4.36, 1.49, 10.45], [4.36, 7.51, 10.45], [2.91, 0.0, 11.01], [2.91, 2.79, 11.39], [2.91, 6.21, 11.39], [2.9, 0.0, 13.01], [4.36, 6.0, 13.01], [4.36, 3.0, 13.01], [2.9, 4.5, 13.56], [2.9, 7.23, 14.03], [2.9, 1.77, 14.03], [2.91, 4.5, 15.6], [4.36, 1.5, 15.61], [4.36, 7.5, 15.61], [2.91, 9.0, 16.21], [2.91, 2.73, 16.62], [2.91, 6.26, 16.6], [2.91, 9.01, 18.27], [4.35, 6.01, 18.21], [4.36, 2.98, 18.21], [2.88, 4.52, 18.81], [2.84, 7.16, 19.16], [2.82, 1.87, 19.28], [5.81, 0.01, 7.65], [7.26, 6.02, 8.0], [7.26, 3.0, 8.01], [5.81, 4.51, 7.91], [5.81, 7.41, 8.84], [5.81, 1.61, 8.85], [5.81, 4.5, 10.28], [7.26, 1.49, 10.45], [7.26, 7.51, 10.45], [5.81, 0.0, 11.01], [5.81, 2.79, 11.39], [5.81, 6.21, 11.39], [5.81, 0.0, 13.01], [7.26, 6.0, 13.01], [7.26, 3.0, 13.01], [5.81, 4.5, 13.56], [5.81, 7.23, 14.03], [5.81, 1.77, 14.03], [5.8, 4.5, 15.6], [7.26, 1.49, 15.6], [7.26, 7.5, 15.6], [5.8, 8.99, 16.21], [5.81, 2.73, 16.6], [5.81, 6.26, 16.62], [5.81, -0.02, 18.27], [7.27, 5.98, 18.15], [7.28, 2.99, 18.13], [5.83, 4.47, 18.81], [5.89, 7.12, 19.28], [5.88, 1.83, 19.16], [2.61, 0.89, 30.79], [3.48, 2.69, 28.76], [2.62, 0.89, 26.74], [3.5, 2.69, 24.72], [2.62, 0.86, 22.81], [3.58, 2.62, 20.93], [3.48, 7.19, 30.79], [4.36, 8.99, 28.76], [3.49, 7.19, 26.74], [4.36, 8.99, 24.75], [3.41, 7.18, 22.77], [4.36, 8.99, 20.93], [4.36, 4.49, 30.79], [5.23, 6.29, 28.76], [4.36, 4.49, 26.74], [5.22, 6.29, 24.72], [4.36, 4.49, 22.79], [5.14, 6.36, 20.93], [-0.0, 8.98, 30.79], [0.87, 1.79, 28.76], [0.0, 8.99, 26.74], [0.87, 1.81, 24.72], [0.0, 8.99, 22.61], [1.31, 1.37, 20.53], [0.87, 6.29, 30.79], [1.74, 8.09, 28.76], [0.87, 6.29, 26.74], [1.7, 8.08, 24.74], [0.87, 6.26, 22.65], [1.54, 7.7, 20.49], [1.74, 3.59, 30.79], [2.61, 5.39, 28.76], [1.74, 3.59, 26.74], [2.58, 5.37, 24.71], [1.72, 3.53, 22.6], [2.78, 5.2, 20.65], [6.1, 8.09, 30.79], [6.97, 0.89, 28.76], [6.1, 8.09, 26.74], [7.02, 0.9, 24.74], [6.09, 8.12, 22.81], [7.18, 1.29, 20.49], [6.97, 5.39, 30.79], [7.84, 7.19, 28.76], [6.97, 5.39, 26.74], [7.85, 7.17, 24.72], [6.99, 5.45, 22.6], [7.41, 7.62, 20.52], [7.84, 2.69, 30.79], [-0.0, 4.49, 28.76], [7.84, 2.69, 26.74], [0.0, 4.49, 24.71], [7.85, 2.72, 22.65], [8.72, 4.49, 20.72], [5.23, 1.79, 30.79], [6.1, 3.59, 28.76], [5.23, 1.79, 26.74], [6.14, 3.61, 24.71], [5.31, 1.8, 22.77], [5.93, 3.78, 20.65]], "largest_force_eV_per_A": 0.008}, "notes_on_the_results": {"warnings": ["Alone, the slab of TaN has rearranged, moving an atom of Ta by 1.5 Å. Its bare levels are that slab's, and the work is measured against it.", "The method joins the film to the table's slab again only where under 0.5 J/m² of work is left, so this joined cell is the search's own, and may not be the lowest. A lower one would have a higher work, and could have another line-up and dipole.", "The comparison with measurements had each search's own bare slabs and joined cell, so it doesn't test a work that is found this way."], "why_null": "Values of work_of_separation_J_per_m2 that aren't known to be sound are left out."}, "run_times": ["structure search with the learned potential PET-MAD and D3 (150 atoms): 187 s on 16 vCPUs (AMD EPYC).", "r²SCAN+rVV10 relaxation of a slab in our DFT code, 3 runs (60 to 150 atoms): 24 to 209 s each on 16 vCPUs (AMD EPYC).", "r²SCAN+rVV10 single point of a slab in our DFT code, 3 runs (60 to 150 atoms): 14 to 163 s each on 16 vCPUs (AMD EPYC).", "r²SCAN+rVV10 single point of the table's slab in our DFT code (90 atoms): 218 s on 16 vCPUs (Intel Xeon)."]}